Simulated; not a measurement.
{"formula": "Mg2Rh5SnSi2", "space_group": "P4/mbm", "property": "plasma frequency and Fermi velocity", "method": {"name": "r²SCAN", "program": "The DFT code and BoltzTraP2 26.3.1", "known_error": "In our tests on 28 metals, its plasma frequencies missed the measured ones by 13% in the median and were mostly too high, most of all in the magnets Fe and FeSn, at 1.7 and 2.6 times the measured."}, "notes": ["BoltzTraP2 interpolated the bands from 3025 irreducible k-points. The sums over the Fermi surface are at 300 K, without spin–orbit coupling. The plasma frequency is Drude's, unscreened. All electrons are taken to have one mean free path λ, which isn't calculated. Correlations that make electrons heavier are left out."], "structure": {"cell": {"a": 9.524, "c": 3.366}, "sites": [["Mg", "4g", 0.1721, 0.6721, 0], ["Rh", "2c", 0, 0.5, 0.5], ["Rh", "8j", 0.0743, 0.211, 0.5], ["Sn", "2a", 0, 0, 0], ["Si", "4g", 0.3737, 0.8737, 0]], "relaxed_in": "r²SCAN", "starting_structure": "a calculated one from the Alexandria database"}, "values": {"plasma_frequency_eV": 3.25, "rms_fermi_velocity_1e5_m_per_s": 5.13, "resistivity_times_mean_free_path_1e-16_ohm_m2": 25.4, "lowest_plasma_frequency_eV": 2.06, "highest_plasma_frequency_eV": 4.82, "resistivity_times_mean_free_path_along_best_axis_1e-16_ohm_m2": 12.4, "resistivity_times_mean_free_path_along_worst_axis_1e-16_ohm_m2": 53.5}, "ground_state": {"method": "r²SCAN", "program": "dft", "energy_above_hull_meV_per_atom": 12, "magnetic_order": "none"}, "notes_on_the_results": {"notes": ["The plasma frequency is 2.06 eV in the ab plane and 4.82 along c, with a root mean square of 3.25. On their own k-mesh, these sums have 0.23 states per eV and atom at the Fermi level.", "The resistivity times λ is 53.5 × 10⁻¹⁶ Ω m² in the ab plane and 12.4 along c, with a harmonic mean of 25.4."]}, "run_times": {"this_property": ["r²SCAN single point with band energies, 15 runs (20 atoms, 144 k-points): from 8 s (bands at 40 k-points) to 2.2 min (bands at 190 k-points) on 16 vCPUs, summing to 13 min.", "BoltzTraP2, band interpolation and Boltzmann transport, 6 runs (20 atoms): from 2 s (10 bands, 40 irreducible k-points) to 1.7 min (12 bands, 3,025 irreducible k-points) on 4 vCPUs (AMD EPYC), summing to 2.2 min.", "Together these used 3.6 vCPU-hours."]}}